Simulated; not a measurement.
{"formula": "AgZn2MnS4", "space_group": "I-42m", "property": "relaxed structure and formation energy", "method": {"name": "r²SCAN", "program": "dft", "known_error": "On magnetic metals in our tests, it missed measured formation enthalpies by 0.08 eV per atom and volumes by 2% on average. Its competing phases and elements may have used any of our builds. Put on one zero, their energies agreed within 0.13 meV per atom in nine of ten, but about one magnetic run in fifty ended in another state."}, "notes": ["A learned potential took the relaxation's first steps, and DFT finished it. No distortion of lower symmetry was looked for, except any that an order of spins or orbitals brings, so the crystal may be unstable against one.", "The hull is built from a list of measured and predicted phases of these elements, in the same method. Most of those were relaxed by a learned potential and then loosely by DFT, which in a few left the potential's cell as it was.", "In our tests the cohesive energies of 22 transition metals missed by 0.4 eV per atom on average, and a compound carries its elements' errors in proportion.", "The states at the Fermi level are averaged over about 0.1 eV.", "Our list of phases has no other structure of this formula, so none was compared.", "Without a U, r²SCAN can turn an insulating sulfide or selenide with moments into a metal, as r²SCAN did GaV₄S₈ in our tests, though most such metals had no gap in HSE06 either.", "r²SCAN can give a metal moments that are too large, or that the real one lacks, and can choose the wrong order."], "caution": "Some of these results are doubtful; see the notes after them.", "values": {"formation_energy_eV_per_atom": -0.738, "energy_above_hull_meV_per_atom": 65, "cohesive_energy_eV_per_atom": 3.35, "band_gap_eV": 0.0, "states_at_fermi_level_per_eV_per_atom": 0.36, "unenhanced_sommerfeld_coefficient_mJ_per_K2_per_mol_of_atoms": 0.85, "density_g_per_cm3": 4.26, "volume_Å3_per_atom": 20.56, "magnetic_order": "ferromagnetic", "kind_of_order_is_decided_in_this_method": true, "net_moment_μB_per_formula_unit": 4.0, "dimensions_of_bonding": 3, "is_polar": false, "nearest_neighbours_Å": {"Zn–S": 2.33, "Mn–S": 2.34, "Ag–S": 2.5}, "neighbours": {"Ag": "4 S at 2.50 Å [AgS₄ tetrahedron]", "Zn": "4 S at 2.33 Å [ZnS₄ tetrahedron]", "Mn": "4 S at 2.34 Å [MnS₄ tetrahedron, angles 101 to 114°]", "S": "2 Zn at 2.33 Å, 1 Mn at 2.34 Å and 1 Ag at 2.50 Å"}, "shortest_distances_of_other_pairs_Å": {"Ag–Mn": 3.81, "Zn–Zn": 3.81, "Ag–Zn": 3.91, "Zn–Mn": 3.91}, "lowest_mixture_of_other_formulas": [{"formula": "ZnS", "space_group": "F-43m", "share_of_atoms": 0.5, "formation_energy_eV_per_atom": -0.982, "structure_is_from": "the Materials Project"}, {"formula": "AgMn2S4", "space_group": "Fd-3m", "share_of_atoms": 0.292, "formation_energy_eV_per_atom": -0.697, "structure_is_by_analogy": true}, {"formula": "Ag2S", "space_group": "Cmcm", "share_of_atoms": 0.125, "formation_energy_eV_per_atom": -0.125, "structure_is_from": "the Materials Project"}, {"formula": "MnS", "space_group": "F-43m", "share_of_atoms": 0.083, "formation_energy_eV_per_atom": -1.12, "structure_is_from": "the Materials Project"}], "energy_above_that_mixture_meV_per_atom": 65}, "structure": {"cell": {"a": 5.388, "c": 11.333}, "sites": [["Ag", "2a", 0, 0, 0], ["Zn", "4d", 0, 0.5, 0.25], ["Mn", "2b", 0, 0, 0.5], ["S", "8i", 0.2362, 0.2362, 0.3683]], "relaxed_in": "r²SCAN", "before_relaxation": {"source": "a calculated one from the Alexandria database", "space_group": "I-42m", "cell": {"a": 5.443, "c": 11.283}, "sites": [["Ag", "2a", 0, 0, 0], ["Zn", "4d", 0, 0.5, 0.25], ["Mn", "2b", 0, 0, 0.5], ["S", "8i", 0.2331, 0.2331, 0.3699]]}}, "notes_on_the_results": {"notes": ["Through its 4 S, Ag shares corners with 8 Zn and 4 Mn. Through its 4 S, Zn shares corners with 4 Ag, 4 Zn (Zn–S–Zn 110°) and 4 Mn. Through its 4 S, Mn shares corners with 4 Ag and 8 Zn.", "The formation energy is relative to fcc Ag, hcp Zn, antiferromagnetic δ-Mn (lower in r²SCAN than its usual form) and orthorhombic S₈.", "The MnS in the mixture lies 45 meV per atom below its usual form, which is in space group Fm-3m (COD 9008675).", "The Mn ions lie on a symmetry axis and, by a rough count from the net moment, may have their d level partly filled. Uniform strains that split it led to no clearly lower state, but no run started from a Jahn–Teller distortion that alternates from ion to ion. So r²SCAN could have missed a gap that needs such a distortion, or an order of the orbitals or charges."]}, "run_times": {"relaxation_and_ground_state": ["The learned potential PET-OMat, first guess at the structure, which DFT may not use (8 atoms): 10 s on 4 vCPUs (Intel Xeon).", "r²SCAN single point, 9 runs (spin-polarised): from 9 s (8 atoms, 75 k-points) to 33 s (8 atoms, 600 k-points) on 4 vCPUs (AMD EPYC), summing to 2.2 min.", "r²SCAN single point, 4 runs (spin-polarised): from 12 s (16 atoms, 128 k-points, light settings) to 62 s (32 atoms, 128 k-points, light settings) on 16 vCPUs (AMD EPYC), summing to 2.0 min.", "r²SCAN relaxation, 2 runs (spin-polarised): 12 s (8 atoms, 245 k-points, 5 steps) and 37 s (16 atoms, 300 k-points, 4 steps) on 16 vCPUs (AMD EPYC).", "r²SCAN single point with band energies, 2 runs (8 atoms, 600 k-points, spin-polarised): 11 s (bands at 14 k-points) and 18 s (bands at 114 k-points) on 16 vCPUs (AMD EPYC).", "Together these used 62 vCPU-minutes."]}}